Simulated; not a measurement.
{"material": "Pm-3n W(100) on P6₃/mmc Ti₂AlN(0001)", "family": "joints between two conductors", "design": {"substrate": "Ti2AlN", "film": "W Pm-3n", "fit": 1}, "method": "One abrupt interface between two stoichiometric slabs in vacuum, at 0 K, with the film strained to the substrate. Indices are on the axes of each space group's standard setting. Each crystal was relaxed beforehand in r²SCAN+rVV10 in VASP. The learned potential PET-MAD ranked its faces and endings, and with D3 chose the arrangement, and but for magnetic metals and some other magnets set the film's thinning and inner displacements and each slab's far face, which DFT holds as they are. r²SCAN+rVV10 in our DFT code (PAW, 480 eV, dipole correction) relaxed up to 6 Å on each side of the interface, and the same atoms of each slab alone, for up to three pairs of endings. The values are those of the pair with the highest work of separation less the cost of its two cuts, which is the potential's less what the bare slabs gain in DFT.", "check_against_measurements": {"summary": "The works were compared with published values for 30 pairs. The 6 pairs of solid elements, whose values rest on estimated surface energies, were 0.27 J/m² off (root mean square), but the 24 of a metal on a carbide, nitride or boride, mostly measured as liquid drops and then raised by 28% (the median by which the solid metals' calculated surface energies exceed their liquids' measured surface tensions), were 1.3 J/m² too high on average, and their differences hardly beat predicting none (1.15 against 1.26 J/m²). The work functions of 41 faces, nearly all of elements, were 0.31 eV off, and 0.11 eV too low on average. Works between other compounds, and the distance, are unchecked. About a fifth of the library was added after this comparison: most of its magnets, ordered alloys and semimetals, every crystal of over 24 atoms, and those with Pr, Nd or a noble gas.", "properties": {"work of separation": {"bar": "missed, with an error in a change of 1.18 J/m², against a bar of 0.45 and 1.44 for predicting no change", "least_change_taken_as_resolved": "1.45 J/m²"}, "contact potential": {"bar": "missed, with an error in a change of 0.41 eV, against a bar of 0.30 and 0.82 for predicting no change", "least_change_taken_as_resolved": "0.45 eV"}}}, "warnings": ["Nothing tests how far the two crystals would react in time, or whether this interface could be grown. Other faces, endings or oxygen contents can give very different values."], "substrate": {"formula": "Ti2AlN", "space_group": "P6_3/mmc", "lattice_lengths_A": [2.975, 2.975, 13.605], "face": "(0001)", "cells_in_the_ending": 1, "outer_planes_before_relaxing": "Ti, N at 1.2 Å, Ti at 2.3 Å", "on_the_relaxed_bare_face": "each element's outermost atom lies at a depth of 0.0 Å for Ti, 1.1 Å for N and 4.5 Å for Al", "bare_work_function_eV": 4.88}, "film": {"formula": "W", "space_group": "Pm-3n", "lattice_lengths_A": [5.037, 5.037, 5.037], "face": "(100)", "cells_in_the_ending": 1, "outer_planes_before_relaxing": "W₃, W at 1.3 Å, W₃ at 2.5 Å", "note": "The lattice lengths are the unstrained crystal's, and the bare levels the strained film's.", "bare_work_function_eV": 5.11}, "fit": "3 cells of W(100) on 10 of Ti₂AlN(0001), with [010] along [1-100], in 76.7 Å² and 140 atoms; the film is strained by +2.3% and −1.6% in the plane and +0.0% along its normal", "values": {"work_of_separation_J_per_m2": 5.62, "shortest_distance_across_A": 2.7, "contact_potential_eV": 0.23}, "standard_errors": {}, "definitions": {"work_of_separation_J_per_m2": "The energy to part the interface into two relaxed slabs, with the film still strained.", "shortest_distance_across_A": "The shortest distance between an atom of the substrate and one of the film.", "contact_potential_eV": "The film's work function less the substrate's, on the bare faces that join."}, "search": ["the learned potential PET-MAD, with D3's dispersion, relaxed 32 placings of 4 pairs of endings, and has a work of separation of 6.28 J/m² for this one", "Ti₂AlN ends, before relaxing and in one cell of its face, in Ti, N at 1.2 Å, Ti at 2.3 Å", "W ends, before relaxing and in one cell of its face, in W₃, W at 1.3 Å, W₃ at 2.5 Å"], "other_endings": ["in the same DFT with W ending in W, W₃ at 1.3 Å, W at 2.5 Å, which ranks 0.92 J/m² behind: contact potential −0.43 eV and work of separation 4.64 J/m², with a bare work function of 4.44 eV for W and W–Ti nearest across (its joined cell's furthest atom, of W, moved 0.29 Å)"], "bonding": "shortest distance across 2.70 Å (W–Ti, the film's atom first); contacts within 1.17 times their covalent radii and 0.7 Å of both atoms' shortest: W–Ti 37.8 per nm² at 2.70–3.46 Å", "structure": {"cell_A": [[0.0, 5.153, 0.0], [-14.876, 0.0, 0.0], [0.0, 0.0, 38.4]], "symbols": "Al Ti N Ti Al Ti N Ti Al Ti N Ti Al Ti N Ti Al Ti N Ti Al Ti N Ti Al Ti N Ti Al Ti N Ti Al Ti N Ti Al Ti N Ti Al Ti N Ti Al Ti N Ti Al Ti N Ti Al Ti N Ti Al Ti N Ti Al Ti N Ti Al Ti N Ti Al Ti N Ti Al Ti N Ti Al Ti N Ti W W W W W W W W W W W W W W W W W W W W W W W W W W W W W W W W W W W W W W W W W W W W W W W W W W W W W W W W W W W W", "substrate_atoms": 80, "positions_from_the_learned_potential_A": [[-11.9, 1.71, 6.89], [-10.41, 0.86, 9.11], [-11.9, 0.0, 10.28], [-11.9, 1.72, 11.45], [-10.41, 0.86, 13.65], [-11.89, 1.71, 15.86], [-11.89, 5.11, 17.0], [-10.43, 0.81, 18.2], [-13.39, 4.29, 6.89], [-11.9, 3.43, 9.11], [-13.39, 2.58, 10.28], [-13.39, 4.29, 11.45], [-11.9, 3.44, 13.65], [-13.37, 4.29, 15.86], [-13.38, 2.58, 16.98], [-11.87, 3.38, 18.23], [-8.92, 1.71, 6.89], [-7.44, 0.86, 9.11], [-8.93, 0.0, 10.28], [-8.93, 1.72, 11.45], [-7.44, 0.86, 13.65], [-8.93, 1.71, 15.86], [-8.93, 0.01, 17.02], [-7.41, 0.83, 18.2], [-10.41, 4.29, 6.89], [-8.93, 3.43, 9.11], [-10.41, 2.58, 10.28], [-10.41, 4.29, 11.45], [-8.93, 3.44, 13.65], [-10.41, 4.28, 15.86], [-10.41, 2.55, 17.01], [-8.93, 3.42, 18.13], [-5.95, 1.71, 6.89], [-4.46, 0.86, 9.11], [-5.95, 0.0, 10.28], [-5.95, 1.72, 11.45], [-4.46, 0.86, 13.65], [-5.96, 1.71, 15.86], [-5.96, 5.13, 16.99], [-4.46, 0.84, 18.12], [-7.44, 4.29, 6.89], [-5.95, 3.43, 9.11], [-7.44, 2.58, 10.28], [-7.44, 4.29, 11.45], [-5.95, 3.44, 13.65], [-7.44, 4.29, 15.86], [-7.45, 2.56, 17.01], [-5.98, 3.4, 18.21], [-2.97, 1.71, 6.89], [-1.49, 0.86, 9.11], [-2.98, 0.0, 10.28], [-2.98, 1.72, 11.45], [-1.49, 0.86, 13.65], [-2.96, 1.73, 15.89], [-2.96, 0.01, 17.0], [-1.5, 0.9, 18.29], [-4.46, 4.29, 6.89], [-2.98, 3.43, 9.11], [-4.46, 2.58, 10.28], [-4.46, 4.29, 11.45], [-2.98, 3.44, 13.65], [-4.47, 4.3, 15.86], [-4.47, 2.59, 16.97], [-3.01, 3.46, 18.18], [-14.87, 1.71, 6.89], [-13.39, 0.86, 9.11], [-0.0, 0.0, 10.28], [-0.0, 1.72, 11.45], [-13.39, 0.86, 13.65], [-0.01, 1.73, 15.88], [-0.01, 0.01, 17.0], [-13.4, 0.83, 18.13], [-1.49, 4.29, 6.89], [-0.0, 3.43, 9.11], [-1.49, 2.58, 10.28], [-1.49, 4.29, 11.45], [-14.88, 3.44, 13.65], [-1.49, 4.31, 15.9], [-1.49, 2.6, 17.07], [-14.83, 3.45, 18.16], [-11.48, 2.08, 31.51], [-13.97, 2.09, 30.54], [-12.73, 4.66, 30.32], [-10.24, 4.66, 30.32], [-11.49, 2.08, 29.14], [-11.49, 4.66, 27.88], [-13.97, 3.36, 27.89], [-13.97, 0.8, 27.89], [-11.49, 2.08, 26.61], [-13.97, 2.08, 25.37], [-12.73, 4.66, 25.37], [-10.25, 4.66, 25.37], [-11.49, 2.07, 24.03], [-11.49, 4.62, 22.91], [-13.98, 3.37, 22.89], [-13.96, 0.82, 22.9], [-11.49, 2.0, 21.32], [-13.99, 2.13, 20.41], [-12.74, 4.65, 20.51], [-10.26, 4.49, 20.54], [-6.53, 2.08, 31.51], [-9.01, 2.09, 30.54], [-7.78, 4.66, 30.32], [-5.28, 4.66, 30.32], [-6.53, 2.08, 29.14], [-6.53, 4.66, 27.88], [-9.01, 3.36, 27.89], [-9.01, 0.8, 27.89], [-6.53, 2.08, 26.61], [-9.01, 2.08, 25.37], [-7.77, 4.66, 25.37], [-5.29, 4.66, 25.37], [-6.54, 2.07, 24.04], [-6.53, 4.64, 22.9], [-9.01, 3.32, 22.91], [-9.02, 0.77, 22.88], [-6.53, 2.04, 21.34], [-9.01, 1.93, 20.39], [-7.76, 4.53, 20.52], [-5.29, 4.7, 20.51], [-1.57, 2.08, 31.51], [-4.05, 2.09, 30.54], [-2.82, 4.66, 30.32], [-0.32, 4.66, 30.32], [-1.57, 2.08, 29.14], [-1.57, 4.66, 27.88], [-4.05, 3.36, 27.89], [-4.05, 0.8, 27.89], [-1.57, 2.08, 26.61], [-4.06, 2.08, 25.37], [-2.81, 4.66, 25.37], [-0.34, 4.66, 25.37], [-1.57, 2.11, 24.05], [-1.57, 4.72, 22.94], [-4.05, 3.38, 22.89], [-4.07, 0.83, 22.91], [-1.57, 2.2, 21.36], [-4.04, 2.18, 20.41], [-2.81, 4.8, 20.57], [-0.34, 4.76, 20.55]], "relaxed_positions_A": [[-11.9, 1.71, 6.89], [-10.41, 0.86, 9.11], [-11.9, 0.0, 10.28], [-11.9, 1.72, 11.45], [-10.41, 0.86, 13.65], [-11.89, 1.72, 15.88], [-11.89, 5.12, 17.04], [-10.43, 0.83, 18.24], [-13.39, 4.29, 6.89], [-11.9, 3.43, 9.11], [-13.39, 2.58, 10.28], [-13.39, 4.29, 11.45], [-11.9, 3.44, 13.65], [-13.38, 4.29, 15.88], [-13.37, 2.57, 17.01], [-11.87, 3.4, 18.26], [-8.92, 1.71, 6.89], [-7.44, 0.86, 9.11], [-8.93, 0.0, 10.28], [-8.93, 1.72, 11.45], [-7.44, 0.86, 13.65], [-8.93, 1.71, 15.88], [-8.93, 0.02, 17.05], [-7.42, 0.84, 18.25], [-10.41, 4.29, 6.89], [-8.93, 3.43, 9.11], [-10.41, 2.58, 10.28], [-10.41, 4.29, 11.45], [-8.93, 3.44, 13.65], [-10.42, 4.29, 15.88], [-10.41, 2.57, 17.04], [-8.94, 3.43, 18.16], [-5.95, 1.71, 6.89], [-4.46, 0.86, 9.11], [-5.95, 0.0, 10.28], [-5.95, 1.72, 11.45], [-4.46, 0.86, 13.65], [-5.96, 1.72, 15.89], [-5.96, 5.13, 17.04], [-4.45, 0.84, 18.14], [-7.44, 4.29, 6.89], [-5.95, 3.43, 9.11], [-7.44, 2.58, 10.28], [-7.44, 4.29, 11.45], [-5.95, 3.44, 13.65], [-7.44, 4.29, 15.88], [-7.45, 2.57, 17.05], [-5.98, 3.41, 18.25], [-2.97, 1.71, 6.89], [-1.49, 0.86, 9.11], [-2.98, 0.0, 10.28], [-2.98, 1.72, 11.45], [-1.49, 0.86, 13.65], [-2.96, 1.73, 15.9], [-2.96, 0.01, 17.04], [-1.49, 0.89, 18.3], [-4.46, 4.29, 6.89], [-2.98, 3.43, 9.11], [-4.46, 2.58, 10.28], [-4.46, 4.29, 11.45], [-2.98, 3.44, 13.65], [-4.47, 4.29, 15.88], [-4.48, 2.58, 17.01], [-3.01, 3.44, 18.21], [-14.87, 1.71, 6.89], [-13.39, 0.86, 9.11], [-0.0, 0.0, 10.28], [-0.0, 1.72, 11.45], [-13.39, 0.86, 13.65], [-0.01, 1.73, 15.89], [-0.01, 0.01, 17.03], [-13.41, 0.83, 18.15], [-1.49, 4.29, 6.89], [-0.0, 3.43, 9.11], [-1.49, 2.58, 10.28], [-1.49, 4.29, 11.45], [-14.88, 3.44, 13.65], [-1.49, 4.3, 15.91], [-1.48, 2.6, 17.09], [-14.82, 3.44, 18.2], [-11.48, 2.08, 31.59], [-13.96, 2.09, 30.61], [-12.73, 4.66, 30.39], [-10.23, 4.66, 30.39], [-11.49, 2.08, 29.21], [-11.49, 4.66, 27.95], [-13.97, 3.36, 27.96], [-13.97, 0.81, 27.96], [-11.49, 2.08, 26.68], [-13.97, 2.09, 25.44], [-12.73, 4.66, 25.44], [-10.25, 4.66, 25.44], [-11.49, 2.07, 24.09], [-11.49, 4.63, 22.97], [-13.97, 3.38, 22.95], [-13.96, 0.81, 22.96], [-11.48, 2.01, 21.41], [-13.97, 2.13, 20.46], [-12.73, 4.67, 20.57], [-10.25, 4.5, 20.59], [-6.52, 2.08, 31.59], [-9.0, 2.09, 30.61], [-7.77, 4.66, 30.39], [-5.27, 4.66, 30.39], [-6.53, 2.08, 29.21], [-6.53, 4.66, 27.95], [-9.01, 3.36, 27.96], [-9.01, 0.81, 27.96], [-6.53, 2.08, 26.68], [-9.01, 2.09, 25.44], [-7.77, 4.66, 25.44], [-5.29, 4.66, 25.44], [-6.53, 2.08, 24.09], [-6.53, 4.64, 22.97], [-9.01, 3.34, 22.97], [-9.01, 0.77, 22.95], [-6.53, 2.05, 21.43], [-9.0, 1.93, 20.44], [-7.76, 4.52, 20.58], [-5.29, 4.72, 20.57], [-1.56, 2.08, 31.59], [-4.04, 2.09, 30.61], [-2.81, 4.66, 30.39], [-0.31, 4.66, 30.39], [-1.57, 2.08, 29.21], [-1.57, 4.66, 27.95], [-4.05, 3.36, 27.96], [-4.05, 0.81, 27.96], [-1.57, 2.08, 26.68], [-4.05, 2.09, 25.44], [-2.81, 4.66, 25.44], [-0.33, 4.66, 25.44], [-1.57, 2.12, 24.09], [-1.57, 4.72, 22.97], [-4.05, 3.38, 22.95], [-4.06, 0.82, 22.97], [-1.57, 2.18, 21.43], [-4.05, 2.17, 20.46], [-2.81, 4.78, 20.62], [-0.35, 4.73, 20.6]], "largest_force_eV_per_A": 0.023}, "run_times": ["structure search with the learned potential PET-MAD and D3 (140 atoms): 238 s on 16 vCPUs (AMD EPYC).", "r²SCAN+rVV10 relaxation of a slab in our DFT code, 5 runs (60 to 140 atoms): 113 to 1,026 s each on 16 vCPUs (Intel Xeon).", "r²SCAN+rVV10 single point of a slab in our DFT code, 5 runs (60 to 140 atoms): 46 to 326 s each on 16 vCPUs (Intel Xeon)."]}